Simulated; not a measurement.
{"formula": "Y2ZrInO", "space_group": "P4/mmm", "property": "relaxed structure and formation energy", "method": {"name": "r²SCAN", "program": "dft", "known_error": "On compounds other than oxides and halides in our tests, it missed measured formation enthalpies by 0.06 eV per atom and volumes by 1.6% on average. Its competing phases and elements may have used any of our builds. Put on one zero, their energies agreed within 0.13 meV per atom in nine of ten, but about one magnetic run in fifty ended in another state."}, "notes": ["A learned potential took the relaxation's first steps, and DFT finished it. No distortion of lower symmetry was looked for, except any that an order of spins or orbitals brings, so the crystal may be unstable against one.", "The hull is built from a list of measured and predicted phases of these elements, in the same method. Most of those were relaxed by a learned potential and then loosely by DFT, which in a few left the potential's cell as it was.", "In our tests the cohesive energies of 22 transition metals missed by 0.4 eV per atom on average, and a compound carries its elements' errors in proportion.", "The states at the Fermi level are averaged over about 0.1 eV.", "Our list of phases has no other structure of this formula, so none was compared."], "caution": "Some of these results are doubtful; see the notes after them.", "values": {"formation_energy_eV_per_atom": -1.439, "energy_above_hull_meV_per_atom": 141, "cohesive_energy_eV_per_atom": 5.27, "band_gap_eV": 0.0, "states_at_fermi_level_per_eV_per_atom": 0.5, "unenhanced_sommerfeld_coefficient_mJ_per_K2_per_mol_of_atoms": 1.19, "density_g_per_cm3": 6.42, "volume_Å3_per_atom": 20.69, "magnetic_order": "antiferromagnetic", "kind_of_order_is_decided_in_this_method": true, "net_moment_μB_per_formula_unit": 0.0, "dimensions_of_bonding": 3, "is_polar": false, "nearest_neighbours_Å": {"Zr–O": 2.2, "Y–O": 2.42, "Y–In": 3.27}, "neighbours": {"Y": "2 O at 2.42 Å (180° apart), 4 Zr at 3.27 Å, 4 In at 3.27 Å and 4 Y at 3.43 Å", "Zr": "2 O at 2.20 Å (180° apart), 8 Y at 3.27 Å and 4 In at 3.43 Å", "In": "8 Y at 3.27 Å and 4 Zr at 3.43 Å [cuboctahedron]", "O": "2 Zr at 2.20 Å (180° apart) and 4 Y at 2.42 Å [OZr₂Y₄ octahedron]"}, "lowest_mixture_of_other_formulas": [{"formula": "Y3In2", "space_group": "I4/mcm", "share_of_atoms": 0.444, "formation_energy_eV_per_atom": -0.592, "structure_is_by_analogy": true}, {"formula": "Y2O3", "space_group": "Ia-3", "share_of_atoms": 0.333, "formation_energy_eV_per_atom": -3.871, "structure_is_from": "the Materials Project"}, {"formula": "Zr", "share_of_atoms": 0.133}, {"formula": "Zr3In", "space_group": "Pm-3m", "share_of_atoms": 0.089, "formation_energy_eV_per_atom": -0.298, "structure_is_from": "the Materials Project"}], "energy_above_that_mixture_meV_per_atom": 141}, "structure": {"cell": {"a": 4.848, "c": 4.403}, "sites": [["Y", "2e", 0, 0.5, 0.5], ["Zr", "1a", 0, 0, 0], ["In", "1c", 0.5, 0.5, 0], ["O", "1b", 0, 0, 0.5]], "relaxed_in": "r²SCAN", "before_relaxation": {"source": "a calculated one from the Alexandria database", "space_group": "P4/mmm", "cell": {"a": 4.854, "c": 4.448}, "sites": [["Y", "2e", 0, 0.5, 0.5], ["Zr", "1a", 0, 0, 0], ["In", "1c", 0.5, 0.5, 0], ["O", "1b", 0, 0, 0.5]]}}, "notes_on_the_results": {"notes": ["The formation energy is relative to hcp Y (ferromagnetic in r²SCAN, unlike the real metal; the moments lower that metal by about 40 meV per Y atom), ω-Zr (lower in r²SCAN than its usual form), tetragonal In and O₂ molecules.", "DFT often gives a metal weak moments that the real one lacks, so this one's may not be real."]}, "run_times": {"relaxation_and_ground_state": ["The learned potential PET-MAD, first guess at the structure, which DFT may not use (5 atoms): 9 s on 4 vCPUs (Intel Xeon).", "r²SCAN single point, 14 runs: from 5 s (5 atoms, 300 k-points, light settings) to 27 s (10 atoms, 400 k-points, spin-polarised) on 4 vCPUs (AMD EPYC), summing to 3.5 min.", "r²SCAN relaxation (5 atoms, 360 k-points, spin-polarised, 7 steps): 24 s on 4 vCPUs (AMD EPYC).", "r²SCAN relaxation, 2 runs (10 atoms, spin-polarised): 15 s (400 k-points, 4 steps) and 16 s (180 k-points, 5 steps) on 16 vCPUs (AMD EPYC).", "r²SCAN single point with band energies (10 atoms, 400 k-points, bands at 128 k-points, spin-polarised): 13 s on 16 vCPUs (AMD EPYC).", "Together these used 28 vCPU-minutes."]}}